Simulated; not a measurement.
{"formula": "Sc6RuSb2", "space_group": "P-62m", "property": "orbital make-up of the electronic states", "method": {"name": "r²SCAN, with Löwdin's projections of the states", "program": "our DFT code", "known_error": "In our tests on 61 crystals, our DFT code and VASP agreed within 0.05 eV on a centre and 1 point on a share nine times in ten, but another choice of orbitals often changes a share by 10 to 60% of itself, and typically moves a centre by 0.1 eV, or by 0.3 for an early metal's d and 0.7 for a metal's p."}, "notes": ["Our DFT code projects the states on free atoms' orbitals, made orthogonal by Löwdin's method, and our own script averages over energy, so counts and shares are approximate.", "A shell's centre is the mean energy of the middle 80% of its filled states, over all its element's atoms, and its marks are the means around their 10% and 90% points. Its count includes its share of the bonds, so a formally empty shell has one too.", "Energies are from the Fermi level, and states are counted down to −12 eV, or −17 for Sc 3d, Sb 5s and Sb 5p. A shell may have gaps between its marks, so its centre is a mean and needn't be a level. Weight in a distant band can pull a mark far out, and the centre too.", "Densities of states are of both spins, and are converged to about 5%, except beside narrow peaks and in dips. Those at the Fermi level are averaged over about 0.1 eV, so beside a steep edge they take in its tail.", "The rest of the states lies in shells that aren't named, such as most elements' outer s, or in no orbital, as between the atoms. Most metals' empty p shells aren't projected on, so their neighbours' counts and shares take in part of that weight.", "The d shell of Sc is wide enough to take in part of the neighbours' states, so its weight in the filled states and at the Fermi level can be too high.", "These states are calculated without spin–orbit coupling, which would split Sb 5p."], "caution": "The crystal's structure or ground state is in some doubt; see the notes after the results.", "values": {"filled_shells": {"Sc 3d": {"electrons_per_atom": 1.8, "centre_eV": -1.73, "lower_mark_eV": -4.2, "upper_mark_eV": -0.2}, "Ru 4d": {"electrons_per_atom": 7.5, "centre_eV": -2.45, "lower_mark_eV": -3.1, "upper_mark_eV": -1.9}, "Sb 5s": {"electrons_per_atom": 1.6, "centre_eV": -10.08, "lower_mark_eV": -10.6, "upper_mark_eV": -8.0}, "Sb 5p": {"electrons_per_atom": 4.1, "centre_eV": -3.34, "lower_mark_eV": -4.7, "upper_mark_eV": -1.6}}, "states_at_the_fermi_level_per_eV_per_atom": 0.79, "mean_states_per_eV_per_atom_in_ranges_from_the_fermi_level": {"−1.5 to 0 eV": 0.62, "−0.3 to 0 eV": 0.64, "0 to 0.3 eV": 1.04, "0 to 1.5 eV": 1.06}, "shares_at_the_fermi_level_percent": {"Sc 3d": 78, "Ru 4d": 8, "Sb 5p": 2, "the rest": 11}, "states_at_the_fermi_level_per_eV_per_atom_of_its_element": {"Sc 3d": 0.93, "Ru 4d": 0.54, "Sb 5s": 0.007, "Sb 5p": 0.083}}, "structure": {"cell": {"a": 7.653, "c": 3.955}, "sites": [["Sc", "3f", 0.3926, 0, 0], ["Sc", "3g", 0.7641, 0, 0.5], ["Ru", "1a", 0, 0, 0], ["Sb", "2d", "1/3", "2/3", 0.5]], "relaxed_in": "r²SCAN", "starting_structure": "a calculated one from the Open Quantum Materials Database"}, "ground_state": {"method": "r²SCAN", "program": "our DFT code", "energy_above_hull_meV_per_atom": 12, "magnetic_order": "ferrimagnetic", "kind_of_order_is_decided_in_this_method": false}, "notes_on_the_results": {"notes": ["Within 1.5 eV of the Fermi level the density of states, per eV and atom and averaged over about 0.1 eV, is highest (1.35) at +0.60 eV. It stays above half of that from −0.08 to +1.08 eV. Within 1.5 eV of the Fermi level it is lowest (0.23) at the lower end of that range.", "The remaining notes are on the crystal's structure and ground state.", "The magnetic order is undecided, since the lowest states are too close to rank with confidence. DFT often gives a metal weak moments that the real one lacks, so this one's may not be real."]}, "run_times": {"this_property": ["Our DFT code, r²SCAN single point with density of states (9 atoms, 324 k-points, 1,700-point k-mesh for the density of states, spin-polarised): 2.1 min on 16 vCPUs (AMD EPYC)."]}}